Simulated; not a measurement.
{"formula": "V7Mo", "space_group": "R-3m", "property": "magnetic ground state among collinear orders", "method": {"name": "r²SCAN", "program": "dft", "known_error": "On metals of V to Ni other than oxides and halides in our tests, it told rightly whether a magnet has a net moment or is an antiferromagnet in 82 of 96, made strong magnets' net moments 14% too large on average, and gave moments to 13 of 22 that have no magnetic order. Its competing phases and elements may have used any of our builds. Put on one zero, their energies agreed within 0.13 meV per atom in nine of ten, but about one magnetic run in fifty ended in another state."}, "notes": ["The moments are spins alone, and a site's is that within a sphere whose radius is about 0.4 of its atom's shortest bond.", "A label such as V1 counts that element's sites, in the structure's order.", "Plain r²SCAN's moments in the antiferromagnetic metals that we tested were about right where the measured ones are large, but 1 to 2 μB too high where those are about 2 μB or less. Plain r²SCAN also gives moments, small or large, to many metals that have no magnetic order."], "caution": "Some of these results are doubtful; see the notes after them.", "values": {"magnetic_order": "antiferromagnetic", "kind_of_order_is_decided_in_this_method": true, "net_moment_μB_per_formula_unit": 0.0, "site_moments_μB": {"V1": [0.69, -0.69], "V2": [0.72, -0.72], "V3": [0.35, -0.35], "Mo": [0.04, -0.04]}, "list_of_orders": [{"order": "the ground state's order (spins opposed in all of the V1–V3 pairs at 2.57 Å and all of the V2–V2 pairs at 2.58 Å)", "energy_meV_per_magnetic_atom": -6.7}, {"order": "spins opposed in none of the V2–V2 pairs at 2.58 Å and all of the Mo–V3 pairs at 2.58 Å (0.5 μB on only 6/7 of the V and 0.2 μB on Mo)", "energy_meV_per_magnetic_atom": -2.6}, {"order": "spins opposed in all of the V1–V3 pairs at 2.57 Å and none of the V2–V2 pairs at 2.58 Å (0.2 to 0.5 μB on V)", "energy_meV_per_magnetic_atom": -2.1}, {"order": "parallel spins (0.4 μB on only 3/7 of the V)", "energy_meV_per_magnetic_atom": 0}]}, "structure": {"cell": {"a": 8.443, "c": 10.607}, "sites": [["V", "6c", 0, 0, 0.1213], ["V", "18h", 0.167, 0.833, 0.2081], ["V", "18h", 0.1667, 0.8333, 0.9584], ["Mo", "6c", 0, 0, 0.3725]], "relaxed_in": "r²SCAN", "starting_structure": "a calculated one from the Alexandria database"}, "ground_state": {"method": "r²SCAN", "program": "dft", "energy_above_hull_meV_per_atom": 16}, "notes_on_the_results": {"notes": ["By their coarse meshes of k-points, the list's energies can be several meV off.", "Spins are opposed in all of the V2–V2 pairs at 2.59 Å and in all of the V1–V2 pairs at 2.61 Å. DFT often gives a metal weak moments that the real one lacks, so this one's may not be real.", "This is the lowest state found from 57 collinear starts. The list's distances and energies, per magnetic atom, are from rougher runs with fewer k-points, on the structure relaxed from parallel spins. With the two compared states relaxed and with the full k-points, this state lies 9.2 meV per magnetic atom below parallel spins. The list leaves out the state without moments, which lies at +2.7. The atoms that count as magnetic here are 4/7 of the V."]}}